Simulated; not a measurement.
{"formula": "Ge", "space_group": "Fd-3m", "property": "point defect", "of": {"defect": "interstitial Fe"}, "method": {"name": "HSE06 supercell at one k-point, with the atoms relaxed from where r²SCAN left them after a search in PBEsol, and corrected for its size, with r²SCAN's changes of energy in a larger supercell of 128 atoms", "program": "VASP 6.6.1, with our DFT code for the band gap and the permittivities, our DFT code for the step to the valence-band top, and pydefect 0.10.1 for the correction", "known_error": "Twelve levels of V to Ni in five semiconductors, none an oxide or halide, lay 0.2 eV too near the valence band on average and up to 0.75; those tests had no larger supercell and no relaxation in the hybrid. This method failed a later check on impurities in Ge, which was that check's only host with a gap under 1 eV. It missed 9 of 19 measured levels, and we allowed at most a fifth. With each missed one put at a band edge, it was off by 31% of the gap on average, and a guess of mid-gap by 24%. That leaves out 11 more, which it hadn't settled or hadn't been run for. Any check of this hybrid's levels against measurement, here or in the notes, used r²SCAN's step from the supercell's highest filled level to the valence-band top. None was repeated with the hybrid's own step, which is used here. That step is calculated in our DFT code, and is taken to be the same in VASP."}, "notes": ["Where Fe has a partly filled d or f shell, its levels are less sure, since its starting structures and spins come from semilocal functionals, and a hybrid too can misplace such a shell.", "Only its likeliest places were calculated, so a lower one may have been missed. Only the nearest neighbours are listed, so longer bonds may be left out."], "caution": "Some of these results are doubtful; see the notes after them.", "values": {"host_band_gap_eV": 0.77, "stable_charges": [1, 0], "further_charges_may_be_stable": true, "transition_levels": [{"charges": "+1/0", "above_valence_band_eV": null, "below_conduction_band_eV": null}]}, "structure": {"origin_choice": 2, "cell": {"a": 5.673}, "sites": [["Ge", "8a", 0.125, 0.125, 0.125]], "relaxed_in": "r²SCAN", "starting_structure": "a measured one from the Crystallography Open Database"}, "ground_state": {"method": "r²SCAN", "program": "our DFT code", "energy_above_hull_meV_per_atom": 0, "magnetic_order": "none"}, "notes_on_the_results": {"notes": ["Charges from +4 to −4 were calculated, in a supercell of 54 atoms whose images lie 12.0 Å apart. There, at one mean-value k-point, away from Γ, VASP relaxed 40 defect structures with PBEsol, and then, with r²SCAN, the best at each charge that the defect held. A relaxation stops, often at its first step in the second functional, once it is predicted to gain under 4 meV more in the first or 8 meV in the second, and that gain is counted. One that runs out of steps may have up to 50 meV left. The size correction (after Kumagai and Oba) uses a static permittivity of 17.5. Across a direct gap of only 0.37 eV that permittivity may be too large, and so the correction too small.", "VASP then relaxed the perfect cell and twelve of the defect's structures in HSE06, on the same lattice. The perfect cell's atoms hardly moved. The valence-band top is the perfect cell's highest level, moved by HSE06's own step from its k-point to the true top, and the gap of 0.8 eV is HSE06's by our DFT code. The step from the perfect cell's highest filled level to the valence-band top is 0.30 eV, by two HSE06 runs in our DFT code on r²SCAN's structures: the perfect supercell at its one k-point, and the crystal's own cell on a k-mesh. Having only one k-point shifts that level, usually downwards through the exact exchange, and counting the step from it cancels that error.", "With r²SCAN, VASP also relaxed the states that are stable or nearly so in a larger supercell, of 128 atoms whose images lie 16.0 Å apart, and corrected them likewise. That changed their energies by +0.03 eV at +1 and −0.12 eV at 0. HSE06 wasn't run in that cell, and its energies at those charges are given the same changes. A still larger cell might move a level by up to as much again, either way.", "At a charge of 0 the larger supercell lowered the energy by 0.16 eV against the nearest other charges', so the first one was relaxed again with r²SCAN, from HSE06's structure. It ended 0.12 eV lower than before, in much the same form as the larger cell's. HSE06's own relaxation has already reached that form, so its energy at that charge is given a change of 0.00 eV instead.", "As the Fermi level rises through the gap, the defect's charge goes from +1 to 0. (+1/0) isn't settled: at a charge of 0, a further electron may well be held like the one before it, but this method can't show by how much. It isn't known whether the defect can turn negative.", "Counting from the valence-band top, the study from r²SCAN's energies, in the same gap, has (+1/0) at 0.46 eV.", "At a charge of +1, with three unpaired electrons and 95% of the atoms' spin on one Fe, it has 10 Ge at 2.51 to 2.96 Å.", "In HSE06 some of the charge is in a band at a charge of +4 and +3, so those are left out.", "The defect's own relaxation in HSE06 gained 0.03 eV at +2, 0.01 eV at +1, 0.15 eV at 0, 0.09 eV at −1, 0.01 eV at −2, 0.10 eV at −3 and 0.01 eV at −4.", "These further numbers aren't settled. By HSE06's own states, at +4, +3, +2, +1, 0, −1, −2, −3 and −4, (+1/0) lies 0.14 eV inside the conduction band.", "The remaining notes are on the crystal's structure and ground state.", "In r²SCAN, a gap as narrow as this crystal's is often half the real one, or less."]}, "run_times": {"this_property": ["Our DFT code, r²SCAN single point (2 atoms, 6×6×6 k-mesh): 4 s on 4 vCPUs (Intel Xeon).", "Our DFT code, HSE06 single point with band energies (2 atoms, 7×7×7 k-mesh, bands at 3 k-points): 10 s on 16 vCPUs (AMD EPYC).", "Our DFT code, r²SCAN single point with band energies (2 atoms, 7×7×7 k-mesh, bands at 4 k-points): 5 s on 4 vCPUs (Intel Xeon).", "Our DFT code, r²SCAN DFPT Γ-point phonons, permittivity and Born charges with their ground state (2 atoms, 9×9×9 k-mesh, further k-points of its own for the field's response): 20 s on 4 vCPUs (Intel Xeon).", "pydefect, finite-size charge corrections, 63 runs: 1 to 3 s each on 4 vCPUs, summing to 2.3 min.", "Our DFT code, HSE06 single point of the perfect supercell for the step to the valence-band top (54 atoms, 1 k-point): 16 s on 16 vCPUs (Intel Xeon).", "Our DFT code, HSE06 single point with band edges for the step to the valence-band top (2 atoms, 576 k-points): 7 s on 16 vCPUs (Intel Xeon).", "Its runs, timed or not, include those on the perfect crystal, and the semilocal search for the defect's structures."]}}